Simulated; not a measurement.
{"formula": "C17H6F4I2N2O", "space_group": "P-1", "property": "orbital make-up of the electronic states", "method": {"name": "r²SCAN+rVV10, with Löwdin's projections of the states", "program": "our DFT code", "known_error": "In our tests on 61 crystals, our DFT code and VASP agreed within 0.05 eV on a centre and 1 point on a share nine times in ten, but another choice of orbitals often changes a share by 10 to 60% of itself, and typically moves a centre by 0.1 eV, or by 0.3 for an early metal's d and 0.7 for a metal's p."}, "notes": ["Our DFT code projects the states on free atoms' orbitals, made orthogonal by Löwdin's method, and our own script averages over energy, so counts and shares are approximate.", "A shell's centre is the mean energy of the middle 80% of its filled states, over all its element's atoms, and its marks are the means around their 10% and 90% points. Its count includes its share of the bonds, so a formally empty shell has one too.", "What a shell has below the lowest energy that is counted, as in the 2s bands of N, O and F, is left out, so its count can be short.", "Energies are from the valence-band top, and states are counted down to −12 eV. A shell may have gaps between its marks, so its centre is a mean and needn't be a level. Weight in a distant band can pull a mark far out, and the centre too.", "The shares of the highest filled and the lowest empty state are means over any states that are degenerate with them. Those within 0.3 eV can differ, since a flatter band nearby can outweigh that state.", "The rest of the states lies in shells that aren't named, such as most elements' outer s, or in no orbital, as between the atoms.", "These states are calculated without spin–orbit coupling, which would split I 5p."], "caution": "The crystal's structure or ground state is in some doubt; see the notes after the results.", "structure": {"cell": {"a": 4.947, "b": 12.34, "c": 14.075, "alpha": 108.39, "beta": 91.13, "gamma": 98.54}, "sites": [["C", "2i", 0.0323, 0.0157, 0.1764], ["C", "2i", 0.0338, 0.8401, 0.4427], ["C", "2i", 0.0367, 0.4881, 0.8335], ["C", "2i", 0.0993, 0.8002, 0.0651], ["C", "2i", 0.101, 0.6852, 0.9902], ["C", "2i", 0.1045, 0.3329, 0.0858], ["C", "2i", 0.1104, 0.7341, 0.5559], ["C", "2i", 0.1072, 0.1491, 0.9656], ["C", "2i", 0.1152, 0.3478, 0.4925], ["C", "2i", 0.1389, 0.4335, 0.1668], ["C", "2i", 0.1444, 0.039, 0.9092], ["C", "2i", 0.183, 0.8281, 0.5221], ["C", "2i", 0.1894, 0.2421, 0.6067], ["C", "2i", 0.229, 0.958, 0.2015], ["C", "2i", 0.2347, 0.5142, 0.9127], ["C", "2i", 0.2455, 0.2303, 0.0619], ["C", "2i", 0.2612, 0.3358, 0.5728], ["H", "2i", 0.0186, 0.1025, 0.2239], ["H", "2i", 0.0197, 0.4067, 0.7732], ["H", "2i", 0.2939, 0.4508, 0.2276], ["H", "2i", 0.3017, -0.0034, 0.9304], ["H", "2i", 0.3655, 0.9993, 0.2686], ["H", "2i", 0.3725, 0.4534, 0.9132], ["O", "2i", 0.4312, 0.2135, 0.1109], ["N", "2i", 0.265, 0.8507, 0.147], ["N", "2i", 0.2707, 0.6123, 0.9916], ["I", "2i", 0.3194, 0.7229, 0.6814], ["I", "2i", 0.4126, 0.222, 0.7263], ["F", "2i", 0.1094, 0.9332, 0.4145], ["F", "2i", 0.1989, 0.4378, 0.4614], ["F", "2i", 0.3979, 0.9094, 0.5658], ["F", "2i", 0.4778, 0.4165, 0.6166]], "relaxed_in": "r²SCAN+rVV10", "starting_structure": "a measured one from the Crystallography Open Database"}, "values": {"filled_shells": {"C 2p": {"electrons_per_atom": 2.6, "centre_eV": -5.23, "lower_mark_eV": -9.8, "upper_mark_eV": -1.0}, "H 1s": {"electrons_per_atom": 0.7, "centre_eV": -5.87, "lower_mark_eV": -9.8, "upper_mark_eV": -3.3}, "O 2p": {"electrons_per_atom": 4.6, "centre_eV": -3.84, "lower_mark_eV": -6.9, "upper_mark_eV": -0.7}, "N 2p": {"electrons_per_atom": 3.5, "centre_eV": -3.56, "lower_mark_eV": -8.8, "upper_mark_eV": -0.7}, "I 5p": {"electrons_per_atom": 4.8, "centre_eV": -1.49, "lower_mark_eV": -4.5, "upper_mark_eV": -0.2}, "F 2p": {"electrons_per_atom": 5.2, "centre_eV": -6.1, "lower_mark_eV": -9.3, "upper_mark_eV": -3.3}}, "shares_within_0.3_eV_of_the_valence_band_top_percent": {"I 5p": 48, "C 2p": 42, "F 2p": 8, "N 2p": 1, "the rest": 1}, "shares_within_0.3_eV_of_the_conduction_band_bottom_percent": {"C 2p": 77, "O 2p": 19, "N 2p": 1, "the rest": 3}, "shares_of_the_highest_filled_state_percent": {"I 5p": 53, "C 2p": 40, "F 2p": 4, "N 2p": 1, "the rest": 1}, "shares_of_the_lowest_empty_state_percent": {"C 2p": 77, "O 2p": 19, "the rest": 3}}, "ground_state": {"method": "r²SCAN+rVV10", "program": "our DFT code", "energy_above_hull_meV_per_atom": 361, "magnetic_order": "none"}, "notes_on_the_results": {"notes": ["The remaining notes are on the crystal's structure and ground state.", "Its volume ends 7% smaller than in the measured structure from which it began. The calculation leaves out thermal and zero-point expansion.", "In our tests on crystals of molecules, so narrow a gap in r²SCAN+rVV10 was typically 25 to 40% narrower than HSE06's, which may itself be too narrow."]}, "run_times": {"this_property": ["Our DFT code, r²SCAN+rVV10 single point with density of states (64 atoms, 45 k-points, 300-point k-mesh for the density of states): 3.0 min on 16 vCPUs (AMD EPYC)."]}}